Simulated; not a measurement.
{"formula": "RbCeCu2P2", "space_group": "P-3m1", "property": "electric field gradients and quadrupole couplings", "method": {"name": "r²SCAN", "program": "dft", "known_error": "In our tests on 74 crystals, none a known magnet or with a U, 83 quadrupole couplings lay typically 10% from the measured ones, but small ones can be far off, and in four salts with nearly degenerate d orbitals Fe's Mössbauer splittings were mostly 1.6 to 3 times too large."}, "notes": ["The gradients are for atoms at rest. Vzz is the tensor's principal value of largest size. A coupling is the size of eQVzz/h, for the isotope's tabulated quadrupole moment Q (Stone, IAEA, INDC(NDS)-0833, 2021).", "Spin–orbit coupling is left out, which can move the gradients at and beside Ce. In our tests it moved some heavy elements' by next to nothing, and Bi's in Bi₂Se₃ by over half.", "The gradients are those of the magnetic state, whose order, uneven filling of the orbitals or slight distortion can give a site a gradient or an asymmetry that the structure's symmetry forbids. Where it makes a site's atoms differ, the largest is given. An NQR line leaves out the hyperfine field of that order, which would split it.", "The remaining notes are on the crystal's structure and ground state.", "r²SCAN leaves the 4f electron of trivalent Ce at the Fermi level, which can make an insulator a metal. A partly filled 4f shell has several states in r²SCAN, and a calculation can end in one that is up to 0.1 eV per atom above the lowest.", "r²SCAN can give a metal moments that are too large, or that the real one lacks, and can choose the wrong order."], "caution": "Some of these results are doubtful; see the notes after them.", "structure": {"cell": {"a": 4.065, "c": 9.187}, "sites": [["Rb", "1a", 0, 0, 0], ["Ce", "1b", 0, 0, 0.5], ["Cu", "2d", "1/3", "2/3", 0.285], ["P", "2d", "1/3", "2/3", 0.705]], "relaxed_in": "r²SCAN", "starting_structure": "a calculated one from the Alexandria database"}, "values": {"sites": {"Rb": {"Vzz_1e21_V_per_m2": -8.38, "asymmetry": 0.0, "isotope": "87Rb", "quadrupole_coupling_size_MHz": 27.1, "highest_NQR_line_MHz": 13.5}, "Ce": {"Vzz_1e21_V_per_m2": null}, "Cu": {"Vzz_1e21_V_per_m2": 10.4, "asymmetry": 0.0, "Vzz_axis": "along c", "isotope": "63Cu", "quadrupole_coupling_size_MHz": 55.4, "highest_NQR_line_MHz": 27.7}, "P": {"Vzz_1e21_V_per_m2": -1.92, "asymmetry": 0.0}}}, "ground_state": {"method": "r²SCAN", "program": "dft", "energy_above_hull_meV_per_atom": 0, "magnetic_order": "antiferromagnetic", "kind_of_order_is_decided_in_this_method": false}, "notes_on_the_results": {"notes": ["In 10²¹ V/m², Vzz comes out as +3.13 (asymmetry 0.00) at Ce. That isn't given as a value, since the f shell may be partly filled, and this calculation can't be relied on for which of its orbitals are filled.", "By Löwdin's projections, Cu's d orbitals hold 9.73 electrons, and dxy + dx²−y² − (dxz + dyz)/2 − dz² is −0.04, with z along the axis of Vzz. These counts move charge from anions to cations, so they compare only between sites with like neighbours, and to about 0.03 electron. A positive imbalance makes Vzz more positive, but uneven p orbitals, which aren't counted, often outweigh it.", "At Rb and P, a coarser mesh of k-points may change the gradient by up to a quarter, or by 0.04 × 10²¹ V/m² where it is small.", "The remaining notes are on the crystal's structure and ground state.", "The magnetic order is undecided, since the lowest states are too close to rank with confidence."]}, "run_times": {"this_property": ["r²SCAN single point with electric field gradients, 2 runs (12 atoms, spin-polarised): 2.2 min (441 k-points) and 2.3 min (972 k-points) on 16 vCPUs (Intel Xeon).", "r²SCAN single point (12 atoms, 441 k-points, spin-polarised): 79 s on 16 vCPUs (Intel Xeon).", "Together these used 94 vCPU-minutes."]}}